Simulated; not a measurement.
{"property": "core-level binding energies and their shifts (XPS)", "surface": "bare Ir(111)", "species": "What this step leaves on the surface.", "step": "Dissociative adsorption, on bare Ir(111): AlHMe₂ monomer dissociates at its bond to H", "equation": "AlHMe₂ → AlMe₂* + H*", "notation": "A star marks what is bound to the surface. Me is methyl. AlHMe₂ arrives as a monomer. Such compounds can form dimers or chains, and the energies leave out what it takes to part those.", "molecules": ["AlHMe₂, hydridodimethylaluminium (DMAH)"], "structure_from": "r²SCAN+rVV10 in our DFT code relaxed it, after a search with a learned potential. In that functional the step's energy is -3.62 eV, where a negative one is downhill. That doesn't show that the step occurs, and the product may have lower forms.", "series": ["Core levels after a step on several surfaces: AlHMe₂ monomer dissociates at its bond to H, changing the surface"], "slab": "The slab was cut from the bulk crystal, with 4 atomic layers. The lowest 2 are held at the bulk's places. Here its cell has 64 Ir, Al, 7 H and 2 C in all, on 1.02 nm², which makes 0.98 of the added species per nm².", "definition": "A binding energy is the energy that takes one electron out of that atom's core shell, with the other electrons relaxed and the nuclei held, as in the main line of an X-ray photoelectron spectrum (XPS). It counts from the Fermi level. For a shift from a gas, the clean face's work function is added. A shift is this line less the other, so that a positive one is a higher binding energy. Its initial-state part is the change in the depth of the shell's Kohn–Sham level without a hole, and its final-state part is the rest, which is negative where the hole is better screened. Satellites, multiplets and vibrations are left out.", "method": "Plane-wave PAW DFT in VASP 6.6.1, in r²SCAN, RPBE and PBEsol, all on that one structure, with a cutoff of 450 eV, real-space projectors, Gaussian smearing of 0.15 eV, a shifted 3×3 mesh, and the Coulomb kernel cut off across the vacuum. The PAW files are Ir, Al_GW, H and C. Each energy is the difference of two self-consistent total energies, with and without the hole (ΔSCF). The hole is spherical and has no spin, and the rest of the core is frozen. The runs have no spin. The electron goes to the Fermi level. Our own classical correction, for a charge and its mirror image with the calculated dipole, takes out the repulsion of the hole's periodic images. Charges are Bader's, from critic2, and count the hole's own. They're only a rough guide to a shift, since a hole makes its atom's basin swell, and the border between two atoms of one element moves easily. So a species' gain of Bader electrons overstates what the hole draws from the slab, most of all where its atom is bonded to the surface. A bond here is a distance within about 0.4 Å of the sum of two covalent radii. For H that is 0.3 Å, so a line's fragment may be named without an H that bridges to the surface.", "scale": "The calculation gives only differences, so each functional is made to match one measured line of each element, which no shift depends on: Al 2p3/2 at 72.7 eV from the Fermi level in aluminium (as given by Preobrajenski et al., 2021); C 1s at 290.84 eV in CH4 gas (as given by Wang and Chong, 2025); Ir 4f7/2 at 60.8 eV from the Fermi level in iridium (as given by the X-Ray Data Booklet).", "known_errors": "Our lab check was on faces of metals, clean and with atoms or small molecules. r²SCAN missed 19 measured shifts of the substrate's own top atoms by 0.07 eV on average, or 20% of their mean size (RPBE by 0.06 eV and PBEsol by 0.06 eV), and by 0.1 at most, and had the right sign in 15 of the 15 of 0.2 eV or more. It missed 34 binding energies by 0.20 eV on average, or 0.05% (RPBE by 0.26 eV and PBEsol by 0.27 eV), and by 0.7 at most. In a change of those from one species or surface to another it missed by 0.29 eV, or 23% of the changes' mean size. That met our own marks. It had no case like this one, with such a species on this sort of substrate, so these values' errors may be larger. The scale of Al is set in a metallic crystal, and carries over to other materials less well. On such scales r²SCAN's binding energies of gases were off from measurements by -0.1 to +0.1 eV for Sn, -1.2 to -0.3 eV for Ti, -1.1 to -0.3 eV for Cr, +0.3 to +0.4 eV for Fe and +0.2 to +0.9 eV for Co (at most 0.3%), and no other element was tested. A distance between such a line and another element's has that error too, and shifts between like compounds should be surer. On the molecules by which we chose the PAW files, r²SCAN's shifts differed on average from those of all-electron PySCF, whose whole core relaxes, by 0.15 eV for Al (6%; 6 molecules; 0.09 eV in the final-state part alone) and 0.05 eV for C (1%; 10 molecules; 0.03 eV in the final-state part alone). No all-electron calculation has tested the frozen core of Ir. In tests on Al, Cu or Ru, a line moved by 0.02 eV on average and 0.07 at most with the holes twice as far apart, at the same coverage (6 holes, in PBEsol); by 0.01 eV on average and 0.02 at most with a finer k-mesh (6 holes, in PBEsol); by 0.04 eV on average and 0.14 at most with a cutoff of 600 eV and exact projectors (6 holes, in r²SCAN). At the top of a tall species the holes' distance moved one by 0.11 eV. No thicker slab of a metal was tested. No shift of a surface species from a free molecule was checked against measurements, and such a one also has the error of the face's vacuum level. The lines are for this coverage, and include the field of the species in the other cells. In three PBEsol tests outside metals, a quarter of the coverage moved a line by 0.14 to 0.37 eV, or 14 to 27% of the species' change to the vacuum level. A line also depends on its structure: bonds 0.02 Å shorter moved one molecule's Hf 4f by 0.22 eV.", "doubts_on_the_structure": ["Each line's atom is described by its bonds in the structure that was used."], "substrate": {"about": "Its own lines are of a hole in a supercell of 64 atoms of the bulk crystal, at the slab's calculated lattice. The scales' crystals have lattices of their own, so even a pure metal's line can differ a little from the one that sets its scale.", "binding_energy_eV": {"Ir 4f7/2": {"r²SCAN": 60.81, "RPBE": 60.81, "PBEsol": 60.81}}, "clean_face's_work_function_eV": {"r²SCAN": 5.56, "RPBE": 5.35, "PBEsol": 5.64}, "work_function_with_the_species_in_r²SCAN_eV": 4.88}, "lines": [{"line": "Al 2p3/2", "atom": "Al1", "which_is": "Al in C2H6Al, bonded to 2 C, and to 3 Ir of the surface", "atoms_like_it_with_itself": 1, "bond_lengths_ang": {"C": [1.94, 2.32], "surface Ir": [2.46, 2.46, 2.61]}, "height_over_the_clean_face's_outermost_heavy_atom_ang": 2.0, "binding_energy_eV": {"r²SCAN": 72.57, "RPBE": 72.62, "PBEsol": 72.58}, "shifts": [{"from": "free AlHMe2's Al bonded to H and 2 C", "eV": {"r²SCAN": -1.67, "RPBE": -1.78, "PBEsol": -1.55}, "initial-state_part_in_r²SCAN_eV": 1.61, "final-state_part_in_r²SCAN_eV": -3.28}], "in_r²SCAN": {"bader_charge_without_and_with_the_hole_e": [2.15, 1.53], "species'_gain_of_bader_electrons_with_the_hole": 1.41, "correction_for_the_hole's_images_already_included_eV": -0.01}}, {"line": "C 1s", "atom": "C2", "which_is": "C in C2H6Al, bonded to 3 H and Al, and to Ir of the surface", "atoms_like_it_with_itself": 1, "bond_lengths_ang": {"H": [1.09, 1.1, 1.1], "Al": [2.32], "surface Ir": [2.16]}, "height_over_the_clean_face's_outermost_heavy_atom_ang": 2.3, "binding_energy_eV": {"r²SCAN": 283.59, "RPBE": 283.68, "PBEsol": 283.69}, "shifts": [{"from": "free AlHMe2's C bonded to 3 H and Al", "eV": {"r²SCAN": -0.5, "RPBE": -0.62, "PBEsol": -0.41}, "initial-state_part_in_r²SCAN_eV": 2.48, "final-state_part_in_r²SCAN_eV": -2.98}], "in_r²SCAN": {"bader_charge_without_and_with_the_hole_e": [-0.42, -1.21], "species'_gain_of_bader_electrons_with_the_hole": 0.67, "correction_for_the_hole's_images_already_included_eV": -0.03}}, {"line": "C 1s", "atom": "C3", "which_is": "C in C2H6Al, bonded to 3 H and Al", "atoms_like_it_with_itself": 1, "bond_lengths_ang": {"H": [1.09, 1.09, 1.09], "Al": [1.94]}, "height_over_the_clean_face's_outermost_heavy_atom_ang": 3.8, "binding_energy_eV": {"r²SCAN": 283.23, "RPBE": 283.36, "PBEsol": 283.34}, "shifts": [{"from": "free AlHMe2's C bonded to 3 H and Al", "eV": {"r²SCAN": -0.86, "RPBE": -0.93, "PBEsol": -0.76}, "initial-state_part_in_r²SCAN_eV": 1.08, "final-state_part_in_r²SCAN_eV": -1.94}], "in_r²SCAN": {"bader_charge_without_and_with_the_hole_e": [-0.77, -1.34], "species'_gain_of_bader_electrons_with_the_hole": 0.49, "correction_for_the_hole's_images_already_included_eV": -0.22}}, {"line": "Ir 4f7/2", "atom": "Ir4", "which_is": "surface Ir bonded to H and 9 Ir, and to Al of the species", "atoms_like_it_with_itself": 1, "bond_lengths_ang": {"H": [1.8], "Ir": "2.72 to 2.80", "species Al": [2.46]}, "height_over_the_clean_face's_outermost_heavy_atom_ang": 0.1, "binding_energy_eV": {"r²SCAN": 60.36, "RPBE": 60.36, "PBEsol": 60.35}, "shifts": [{"from": "the substrate's own line", "eV": {"r²SCAN": -0.45, "RPBE": -0.45, "PBEsol": -0.46}, "initial-state_part_in_r²SCAN_eV": -0.58, "final-state_part_in_r²SCAN_eV": 0.13}], "in_r²SCAN": {"bader_charge_without_and_with_the_hole_e": [-0.48, -0.57], "correction_for_the_hole's_images_already_included_eV": 0.0}}, {"line": "Ir 4f7/2", "atom": "Ir5", "which_is": "surface Ir bonded to H and 9 Ir", "atoms_like_it_with_itself": 2, "bond_lengths_ang": {"H": [1.95], "Ir": "2.67 to 2.77"}, "height_over_the_clean_face's_outermost_heavy_atom_ang": 0.0, "binding_energy_eV": {"r²SCAN": 60.34, "RPBE": 60.35, "PBEsol": 60.36}, "shifts": [{"from": "the substrate's own line", "eV": {"r²SCAN": -0.47, "RPBE": -0.46, "PBEsol": -0.45}, "initial-state_part_in_r²SCAN_eV": -0.47, "final-state_part_in_r²SCAN_eV": 0.0}], "in_r²SCAN": {"bader_charge_without_and_with_the_hole_e": [-0.04, -0.19], "correction_for_the_hole's_images_already_included_eV": 0.0}}, {"line": "Ir 4f7/2", "atom": "Ir6", "which_is": "surface Ir bonded to 9 Ir, and to C and Al of the species", "atoms_like_it_with_itself": 1, "bond_lengths_ang": {"Ir": "2.70 to 2.84", "species C": [2.16], "species Al": [2.61]}, "height_over_the_clean_face's_outermost_heavy_atom_ang": 0.2, "binding_energy_eV": {"r²SCAN": 60.58, "RPBE": 60.57, "PBEsol": 60.56}, "shifts": [{"from": "the substrate's own line", "eV": {"r²SCAN": -0.23, "RPBE": -0.24, "PBEsol": -0.25}, "initial-state_part_in_r²SCAN_eV": -0.41, "final-state_part_in_r²SCAN_eV": 0.18}], "in_r²SCAN": {"bader_charge_without_and_with_the_hole_e": [-0.12, -0.25], "correction_for_the_hole's_images_already_included_eV": 0.0}}, {"line": "Ir 4f7/2", "atom": "Ir7", "which_is": "surface Ir bonded to 9 Ir, and to Al of the species", "atoms_like_it_with_itself": 1, "bond_lengths_ang": {"Ir": "2.66 to 2.80", "species Al": [2.46]}, "height_over_the_clean_face's_outermost_heavy_atom_ang": 0.0, "binding_energy_eV": {"r²SCAN": 60.31, "RPBE": 60.31, "PBEsol": 60.31}, "shifts": [{"from": "the substrate's own line", "eV": {"r²SCAN": -0.5, "RPBE": -0.49, "PBEsol": -0.49}, "initial-state_part_in_r²SCAN_eV": -0.59, "final-state_part_in_r²SCAN_eV": 0.09}], "in_r²SCAN": {"bader_charge_without_and_with_the_hole_e": [-0.53, -0.63], "correction_for_the_hole's_images_already_included_eV": 0.0}}], "agreement_of_the_functionals": {"shifts_whose_sign_they_agree_on": 7, "shifts_whose_sign_they_disagree_on": 0, "their_mean_span": "0.09 eV, or 14% of the shifts' mean size"}, "clean_face's_top_atoms'_binding_energies_in_r²SCAN_eV": ["Ir bonded to 9 Ir, 0.0 Å deep: 60.34", "Ir bonded to 12 Ir, 2.2 Å deep: 60.96"], "structure": {"about": "In Å, with z along the outward normal. The atoms with lines are numbered, and the rest of the species and the slab's nearest atoms follow.", "cell_ang": [[10.844, 0.0, 0.0], [-5.422, 9.391, 0.0], [0.0, 0.0, 21.0]], "atoms": ["Al1 0.00 0.00 0.00", "C2 0.05 2.29 0.33", "C3 -0.02 -0.62 1.84", "Ir4 1.43 -0.50 -1.94", "Ir5 -6.70 -0.48 -1.99", "Ir6 0.04 1.89 -1.79", "Ir7 -1.37 -0.52 -1.97", "H 0.89 -0.32 2.37", "H -0.08 -1.71 1.85", "H -0.88 -0.23 2.39", "H 0.93 1.94 0.89", "H 0.09 3.38 0.41", "H -0.87 2.01 0.88", "H 2.71 -1.25 -0.91", "Ir -2.67 -2.84 -2.01", "Ir -4.03 -0.50 -2.01", "Ir -5.39 0.28 -4.18", "Ir -5.37 1.86 -2.01", "Ir -1.30 -2.05 -4.19", "Ir -2.66 0.30 -4.20", "Ir -1.32 4.22 -2.02", "Ir 1.41 4.22 -2.02", "Ir 0.05 0.29 -4.14", "Ir -6.74 -2.06 -4.18", "Ir -2.69 1.85 -2.01", "Ir -8.10 0.29 -4.19", "Ir -5.36 -2.85 -2.01", "Ir -8.06 1.87 -2.01", "Ir 1.39 -2.05 -4.18", "Ir 2.76 -2.88 -1.99", "Ir 0.03 -2.87 -2.01", "Ir -1.30 2.62 -4.16", "Ir 1.38 2.62 -4.16"]}, "run_times": ["the ground state of a slab in VASP, in PBEsol and then RPBE and then r²SCAN (74 atoms): 2,552 s on 16 vCPUs (AMD EPYC).", "a core hole of a slab in VASP, in PBEsol and then RPBE and then r²SCAN, 7 runs (74 atoms): 1,674 to 2,893 s each on 16 vCPUs (AMD EPYC, Intel Xeon)."]}